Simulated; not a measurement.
{"formula": "AgCuIn2S4", "space_group": "I-42m", "property": "point defect", "of": {"defect": "Mg on Cu's site"}, "method": {"name": "r²SCAN supercell at one k-point, searched from several starting structures in PBEsol, corrected for its size, and set against HSE06's band edges", "program": "VASP 6.6.1, with our DFT code for the band edges and the permittivity, and pydefect 0.10.1 for the correction"}, "notes": ["Charges from +1 to −1 were calculated, in a supercell of 48 atoms whose images lie 10.6 Å apart. There, at one mean-value k-point, away from Γ, VASP relaxed nine defect structures with PBEsol, and then, with r²SCAN, the best at each charge that the defect held. A relaxation stops, often at its first step in the second functional, once it is predicted to gain under 4 meV more in the first or 8 meV in the second, and that gain is counted. One that runs out of steps may have up to 50 meV left. The size correction (after Kumagai and Oba) uses a static permittivity of 9.9 to 11.2 by axis, from our DFT code's perturbation theory with r²SCAN. That functional gives this crystal a direct gap of only 0.31 eV, so the permittivity is a rough one, from a coarse k-mesh that avoids the points of high symmetry.", "Only the nearest neighbours are listed, so longer bonds may be left out.", "The remaining notes are on the crystal's structure and ground state.", "r²SCAN puts Cu's and Ag's filled d levels too high, so such a compound's gap is typically 0.6 to 1.1 eV too narrow, and can close."], "caution": "Some of these results are doubtful; see the notes after them.", "structure": {"cell": {"a": 5.681, "c": 11.296}, "sites": [["Ag", "2a", 0, 0, 0], ["Cu", "2b", 0, 0, 0.5], ["In", "4d", 0, 0.5, 0.25], ["S", "8i", 0.2316, 0.2316, 0.3803]], "relaxed_in": "r²SCAN", "starting_structure": "a calculated one from the Alexandria database"}, "values": {"host_band_gap_eV": 1.08, "stable_charges": [1, 0], "further_charges_may_be_stable": true, "transition_levels": [{"charges": "+1/0", "above_valence_band_eV": 1.07, "below_conduction_band_eV": 0.01, "kind": "shallow donor"}], "formation_energy_with_fermi_level_at_valence_band_top_eV": {"+1": -0.47, "0": 0.6}, "formation_energy_with_fermi_level_in_mid_gap_eV": 0.07, "growth_for_these_energies": {"favours_the_defect": "most", "chemical_potentials_from_elements_at_0_K_eV": {"Mg": -2.71, "Cu": -0.26}, "in_equilibrium_with": ["the phases into which the crystal would decompose, in its place", "elemental Ag", "solid AgInS₂ from the Materials Project", "solid CuInS₂ from the Materials Project", "solid MgIn₂S₄ from the Materials Project"]}}, "ground_state": {"method": "r²SCAN", "program": "our DFT code", "energy_above_hull_meV_per_atom": 6, "magnetic_order": "none"}, "notes_on_the_results": {"notes": ["Aligned by the mean electrostatic potential, HSE06's valence-band top lies 0.63 eV below r²SCAN's, and its conduction-band bottom 0.13 eV above r²SCAN's, whose gap is 0.32 eV with the supercell's settings. Unless it is said below, a deep level stays put while those edges move, so its depth changes by that edge's shift.", "The level (+1/0) is shallow: no deeper state of its electron was found by a search that began in PBEsol, and a hydrogen-like model with a calculated band mass of 0.12 free-electron masses binds it by roughly 0.014 eV.", "At a charge of +1, it has 4 S at 2.42 Å, where Cu had 4 S at 2.30 Å.", "These energies put the crystal 6 meV per atom above its competing phases of other formulas, which is within the functional's error, so it is taken as level with them, which narrows the chemical potentials' range or fixes them.", "At a charge of −1 the extra electrons spread widely from each of the search's usual starting structures that settled in PBEsol, whose conduction band lies too low. So three distorted starting structures were relaxed again at a k-point where that band lies 0.58 eV higher. The lowest structure that kept those electrons localised wasn't the best at that charge back at the usual k-point. A DX centre isn't ruled out.", "With the Fermi level less than 0.47 eV above the valence-band top its energy is below zero, so it would form until it had pushed the Fermi level back."], "on_the_method": {"known_error": "Twenty donors' levels were 0.15 eV from measured ones on average, but the seven deeper than 0.1 eV were 0.4 off and the worst 1.4; formation energies were 0.5 eV off for Schottky and Frenkel pairs, nearly all in halides, and a like calculation of neutral oxygen vacancies was 0.8 eV off."}}, "run_times": {"this_property": ["Our DFT code, r²SCAN single point (8 atoms, 75 k-points): 7 s on 4 vCPUs (AMD EPYC).", "Our DFT code, HSE06 single point (8 atoms, 75 k-points): 29 s on 16 vCPUs (AMD EPYC).", "Our DFT code, r²SCAN single point with band energies (8 atoms, 5×5×5 k-mesh, bands at 4 k-points): 8 s on 4 vCPUs (AMD EPYC).", "Our DFT code, r²SCAN DFPT permittivity and Born charges with their ground state (8 atoms, 75 k-points): 9.4 min on 4 vCPUs (AMD EPYC).", "Our DFT code, r²SCAN DFPT Γ-point phonons with their ground state (8 atoms, 75 k-points): 7.6 min on 16 vCPUs (AMD EPYC).", "pydefect, finite-size charge corrections, 9 runs: 1 to 3 s each on 4 vCPUs (AMD EPYC), summing to 22 s.", "Its runs, timed or not, include those on the perfect crystal, and any on an element, but not those behind its hull of competing phases."]}}